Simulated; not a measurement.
{"formula": "RbCeTe4", "space_group": "P4/nbm", "property": "effective masses", "method": {"name": "r²SCAN+rVV10 without spin–orbit coupling or phonons, as the bare bands' conductivity masses, averaged over each edge's carriers at 300 K", "program": "The DFT code and BoltzTraP2 26.3.1", "known_error": "We have no test on magnets or on f bands, whose masses depend strongly on the functional."}, "notes": ["A carrier's mass is the harmonic mean over directions.", "The distance to the next band is the least at one k-point, among the states within 0.1 eV of the edge.", "The masses are averaged over magnetic domains.", "Spin–orbit coupling on its heavy atoms can change the masses markedly.", "The moments are held in their order, which a real crystal may have lost at 300 K. Another order, even of nearly the same energy, can halve or double a heavy mass.", "Values are capped at 50 mₑ. A heavier mass is only rough, and the interpolation's noise can make it far too light.", "The remaining notes are on the crystal's structure and ground state.", "r²SCAN leaves the 4f electron of trivalent Ce at the Fermi level, which can make an insulator a metal. A partly filled 4f shell has several states in r²SCAN, and a calculation can end in one that is up to 0.1 eV per atom above the lowest.", "Beside the open 4f shell of trivalent Ce, Eu or Yb, the gap in r²SCAN+rVV10 usually opens at the 4f levels, and was 4 to 8 times too narrow in our tests on five oxides.", "r²SCAN+rVV10 can choose the wrong magnetic order, or give one to a crystal that really has none."], "caution": "Some of these results are doubtful; see the notes after them.", "values": {"electron_mass_mₑ": 2.9, "electron_masses_by_direction_mₑ": {"in the ab plane": 2.0, "along c": 48}, "electron_density_of_states_mass_mₑ": 7.0, "effective_density_of_conduction_states_at_300_K_per_cm3": 4.7e+20, "distance_to_the_next_conduction_band_of_its_spin_eV": 0.0, "hole_mass_mₑ": 1.8, "hole_masses_by_direction_mₑ": {"in the ab plane": 1.2, "along c": "over 50"}, "hole_density_of_states_mass_mₑ": 2.8, "effective_density_of_valence_states_at_300_K_per_cm3": 1.2e+20, "distance_to_the_next_valence_band_of_its_spin_eV": 0.0}, "structure": {"origin_choice": 2, "cell": {"a": 6.968, "c": 9.049}, "sites": [["Rb", "2a", 0.25, 0.25, 0], ["Ce", "2b", 0.25, 0.25, 0.5], ["Te", "8m", 0.1082, 0.8918, 0.2899]], "relaxed_in": "r²SCAN+rVV10", "starting_structure": "a calculated one from the Open Quantum Materials Database"}, "ground_state": {"method": "r²SCAN+rVV10", "program": "dft", "energy_above_hull_meV_per_atom": 5, "magnetic_order": "antiferromagnetic", "kind_of_order_is_decided_in_this_method": false}, "notes_on_the_results": {"notes": ["Holes: 1.23 mₑ in the ab plane and over 110 along c, with a harmonic mean of 1.84. Their density-of-states mass, with all bands and valleys, is 2.77 mₑ. At the edge's own wavevector, the next band of its spin lies 0.05 eV lower. Among the states within 0.1 eV of the edge, that vertical distance falls to zero.", "The conduction band may be cerium's 4f, which r²SCAN misplaces.", "The magnetic cell is twice as large as the crystal's primitive cell. That folds the bands, so the next band can be the same one, brought from another wavevector.", "The interpolation failed our checks on a uniform k-mesh of 72 points, so these masses are from one of 180, with any finer points near the band edges.", "The remaining notes are on the crystal's structure and ground state.", "The magnetic order is undecided, since the lowest states are too close to rank with confidence.", "The gap depends on the order: in r²SCAN+rVV10 and on the same k-points, another state, with a net moment of 1.0 μB per formula unit, has a gap that is 0.07 eV narrower.", "An earlier run with moments ended about 38 meV per atom below the ground state that is given, in a state of the electrons that the final runs didn't find again. So the crystal's energy is probably too high by about that, and the differences between its magnetic orders are in doubt."]}, "run_times": {"this_property": ["r²SCAN+rVV10 single point with band energies, 17 runs (24 atoms, 48 k-points, spin-polarised): from 6.1 min (bands at 26 k-points) to 27 min (bands at 384 k-points) on 16 vCPUs, summing to 4.4 h.", "BoltzTraP2, band interpolation and Boltzmann transport (24 atoms, 32 bands, 706 irreducible k-points): 25 s on 4 vCPUs (Intel Xeon).", "BoltzTraP2, band interpolation and Boltzmann transport (24 atoms, 32 bands, 1,936 irreducible k-points): 51 s on 32 vCPUs (AMD EPYC).", "Together these used 70 vCPU-hours."]}}